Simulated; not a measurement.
{"title": "A matched pair for the selective deposition of Ru: Ru(PhEt)(Et-chd), with BuSH as the inhibitor, on TiN(100) and on SiO₂", "precursor": "Ru(PhEt)(Et-chd) [(1-ethyl-1,4-cyclohexadiene)(ethylbenzene)ruthenium]", "inhibitor": "BuSH [butanethiol]", "co-reactant": "H₂ [hydrogen]", "series": ["Selective deposition: each precursor, after BuSH [butanethiol], on two surfaces. The first is bare TiN(100), and the second is amorphous SiO₂ with 4.1 OH per nm²", "Selective deposition: Ru(PhEt)(Et-chd) [(1-ethyl-1,4-cyclohexadiene)(ethylbenzene)ruthenium], after each inhibitor, on two surfaces. The first is bare TiN(100), and the second is amorphous SiO₂ with 4.1 OH per nm²"], "method": "Plane-wave PAW DFT, on periodic slabs. Learned potentials quenched any glass and proposed the poses and paths, and r²SCAN+rVV10 refined the lowest, so it gives the structures, bond lengths and charges. The other functionals' energies are single points on those structures, with hybrids only where the slab has a gap. A lower pose or path may exist, and only a few sorts of first reaction were searched. On a layer those were up to three sorts at what is left of the surface, and one attack on the inhibitor.", "known_errors": "Such calculations failed our test of whether they predict a measured selectivity. A kinetic rule, which we fixed beforehand, turned their energies into a call of growth on one surface, on the other, or with no selectivity. It was right for 22 of 50 published cases (44%), where always saying “no selectivity” is right for 25. Of the 25 selective cases it got 6 and had 3 backwards, and it called 9 of the other 25 selective. Where all the functionals agreed it was right for 19 of 38. On 24 further cases it got 11, as does that same guess. This tests the slabs, the energies and that rule together, and says nothing of any one energy's accuracy. The simpler comparisons of rates that are given here weren't tested themselves, and neither they nor the methods' agreement should be read as a forecast of whether or where a film grows. Each surface is one small, ideal patch, which is taken to stay as it is. A rate is that of the most reactive site that was found, however scarce, so a face with few such sites can seem as reactive as one with many. Steps, grain boundaries, dirt, later reactions, the precursor's decomposition in the gas and the growth of nuclei are left out, so a ratio of first steps' rates isn't a film's selectivity. This method's transition states missed our check against measurements: r²SCAN+rVV10 put 18 of 19, mostly of small molecules on silicon and metals, lower against the gas than experiments do, and was off by 0.38 eV on average (76% of their mean size, or 3.7 decades in a rate at 250 °C), and rev-vdW-DF2 by 0.30 eV (59%). A second check judged r²SCAN+rVV10's mean errors by pass marks that we fixed beforehand. Its measurements are mostly of small molecules, and its desorptions mostly of weakly bound ones, near 200 K. The 55 free-energy barriers to desorption from metals were 22% off, mostly too high, which passes, but is no better than guessing one value for all (rev-vdW-DF2 was 30% off, mostly too low, and misses). Without Au and Ag r²SCAN+rVV10's error is 32%, which would miss. The 31 on bare oxides and graphite were 18% off, which passes (rev-vdW-DF2 was 29% off, and misses). The 20 prefactors of desorption were 1.5 decades off, mostly too high, which only just passes, but is no better than guessing one value for all. The 16 free-energy barriers to a first reaction on metals were 26% off, mostly too low, which misses (rev-vdW-DF2 was 26% off, mostly too low, and misses). The 14 free-energy barriers to a layer's decomposition on metals were 51% off, mostly too high, which misses, and is no better than guessing one value for all (rev-vdW-DF2 was 50% off, and misses). The worst was four times too high, in a perfect layer that left its fragments no free site, and 3 more layers gave no value. The 10 chances that a precursor reacts at a collision were 4.2 decades off, too high in 8, which misses, and is no better than guessing one value for all (rev-vdW-DF2 was 4.0 decades off, too high in 8, and misses). About half of those references are our estimates from the dose that saturates a face, whereas the calculation is for its best site. The 12 chances that H₂ or CH₄ reacts at a collision with a metal were 1.6 decades off, too high in 12, which passes (rev-vdW-DF2 was 1.0 decades off, too high in 10, and passes). The 43 full layers' densities were 27% off, which misses. On metals the outcome was right for 42 of 43 molecules that react on heating, and 18 of 27 that leave whole, which misses. Another 5 of its slowest cases hadn't ended. No rate was checked for a precursor of Mo, Ru or Hf, on a native oxide, or for any precursor on a layer. The SiO₂ slab isn't in its lowest form. The values here count from the slab as it was prepared, unless they say otherwise.", "definitions": "Energies are electronic ones, in eV, with no zero-point term. A binding energy, a top and a reaction energy count from the surface and the molecule apart, and are negative where they lie lower. A reaction's top is its highest saddle, or what stands in for one, and its products may lie higher still. Its barrier is that top above the whole molecule's bound state, as it's given. No barrier was searched between that state and the gas or a path's start, so the desorption barrier is taken as the binding's size. A reaction's values are those of the site where its path was followed, and its product may lie lower at another. A table of the fastest reaction's rates takes each method's own fastest at each temperature. But on a layer each reaction's way in from the gas was followed too, and gives the top where it's the harder step. A layer's loss counts from the intact layer, with any co-reactant apart. It's that of one of the better-held molecules, so a weaker one may go sooner, and the last ones later. A method that has no value for it is given r²SCAN+rVV10's in the fates. Those and the uptakes are a freshly dosed layer's, before any co-reactant. A star marks what is bound to the surface, and ·H a molecule or ligand that has taken up a hydrogen.", "rates": {"about": "Rates are by transition-state theory, from each named method's energies on r²SCAN+rVV10's structures, with a value for each temperature. The spread is the range of the methods' logarithms. rev-vdW-DF2 and optB88-vdW are close kin, so their agreement shows little. Gases are ideal, with their translation, rigid rotation, symmetry number and spin. Calculated vibrations are r²SCAN+rVV10's harmonic ones, of the whole molecule and of the surface's light atoms that it engages. A small imaginary one counts as real, and any under 50 cm⁻¹ is raised to that. Estimated vibrations come from a rule of ours, which turns a gas's rigid motions into soft vibrations and is fitted to calculated ones, so their prefactors are only typical ones. On 919 calculated states, most of them outside that fit, it misses the free energy's thermal part by 12% on average (about 13-fold in a rate at 280 °C), and by far more with bulky ligands, so it's shifted to match a like calculated state where there is one. For a bulky precursor that is bonded or reacting on an insulator's layer, that shift instead comes from fits of ours to how tightly its structure is held, made on about 4,000 calculated states. With each face left out in turn, they miss those states' thermal part by 5% on average (about threefold in a rate at 250 °C). They're less sure in the most crowded states, and at a top that is no saddle. On a conductor's layer the same fits are used, and are less sure, since they were made on insulators. They're corrected there by half of their mean miss on the clean face, for that precursor or else for others. Every site is taken to cover 0.2 nm², to match the calculated one, to ignore its neighbours and to trap each molecule that strikes it while it's empty. Desorption follows from that by detailed balance. “At once” marks a constant over kT/h, about 10¹³ s⁻¹, where this theory fails and no spread is given. A reaction's rate is how fast an unreacted site is converted for good, if that were its only reaction. A product can fall back until its by-product leaves, or until a further step uses it up, which is assumed to take a second. Only the time that a site spends unreacted is counted, so a rate can exceed that step's. A layer's group that leaves as a molecule counts as lost only once it's in the gas. An H atom that splits off an arriving molecule on a metal is assumed not to return. The rate includes the wait for a molecule, so it can't exceed the collisions, and methods that all reach that limit may still differ on the barrier. Tunnelling, other conformers and a weakly bound molecule's free gliding are left out, so the spread isn't the whole error. These are single steps on an ideal face, and not rates of growth.", "celsius": [150, 250, 350], "pressures_Pa": {"precursor": 10, "inhibitor": 100, "co-reactant": 100}}, "surfaces": {"TiN(100)": {"is": "bare TiN(100)", "work_function_eV": {"r²SCAN+rVV10": 2.79}}, "SiO₂": {"is": "amorphous SiO₂ with 4.1 OH per nm²", "note": "This is one patch of 1.5 nm² of one glass, whose sites differ from each other and from other patches'. It has strained small rings, and hollows about 5 Å deep.", "its_form_here": "These are the values of another form of the surface, 0.02 eV below the prepared one in r²SCAN+rVV10, to which it relaxed once a molecule was taken off.", "slab's_band_edges_from_the_vacuum_eV": {"r²SCAN+rVV10": {"highest_filled": -7.92, "lowest_empty": -1.73}, "HSE06-D3(BJ)": {"highest_filled": -8.86, "lowest_empty": -1.54}}}}, "precursor_on_the_clean_surfaces": {"TiN(100)": {"cell": "1.16 nm², 104 atoms before the gas, 3×3 k-points and 510 eV", "doubts": ["Some of these results are doubtful; see the notes after them."], "whole_molecule": {"shortest_distances_Å": {"its H to the face's Ti": 2.38}, "its_most_stretched_bond": "Ru–C, by 4%", "bader_charge_of_the_bound_molecule_e": -0.11, "binding_energy_eV": {"r²SCAN+rVV10": -1.24, "rev-vdW-DF2": -1.01, "optB88-vdW": -1.31, "spread": "0.30 eV (24%)"}, "vibrations": "calculated", "desorption": {"log10_prefactor_per_second_at_250_C": 18.2, "log10_rate_constant_per_second": {"r²SCAN+rVV10": [4.2, 6.9, 8.7], "rev-vdW-DF2": [7.0, 9.2, 10.6], "optB88-vdW": [3.4, 6.2, 8.1], "spread": [3.6, 3.0, 2.5]}}}, "fastest_reaction_by_r²SCAN+rVV10_at_250_C": {"equation": "Ru(PhEt)(Et-chd) → Ru(PhEt)* + Et-chd*", "doubts": ["Some of these results are doubtful; see the notes after them."], "sort": "scission of its Ru–Et-chd bond", "lengths_at_its_top_Å": {"Ru–C, parting": 2.12}, "bader_charge_of_the_gas's_atoms_at_its_end_e": -0.46, "reaction_energy_eV": {"r²SCAN+rVV10": -2.43, "rev-vdW-DF2": -2.07, "optB88-vdW": -2.49, "spread": "0.42 eV (17%)"}, "vibrations": "calculated", "log10_prefactor_per_second_at_250_C": 13.0, "notes_on_the_results": {"doubts": ["Another proposed path, which might be lower, came to nothing in DFT.", "Its saddle is very loose, or another motion's.", "On its path the molecule comes near its periodic image, so the values include that contact.", "Its reaction energy is that of a lower form of the product, to which no way was calculated."]}}, "other_reactions": [{"equation": "Ru(PhEt)(Et-chd) → Ru(Et-chd)* + PhEt*", "notes_on_the_results": {"doubts": ["No path was found."]}}], "notes_on_the_results": {"doubts": ["The bound molecule comes within 2.4 Å of its periodic image, so its energy includes that contact.", "The lowest pose, at -1.90 eV in r²SCAN+rVV10, has one of the molecule's own bonds open. It isn't taken as the bound molecule, as a reaction's path opens such a bond on its way. That can be easy, and a molecule that settles in that pose is held more firmly, and may face higher barriers, than is given.", "No result was reached for scission of its Ru–PhEt bond, which might be fast."]}}}, "inhibitor_on_the_clean_surfaces": {"TiN(100)": {"cell": "1.16 nm², 104 atoms before the gas, 3×3 k-points and 510 eV", "whole_molecule": {"shortest_distances_Å": {"its S to the face's Ti": 2.68}, "bader_charge_of_the_bound_molecule_e": -0.04, "binding_energy_eV": {"r²SCAN+rVV10": -1.06, "rev-vdW-DF2": -0.93, "optB88-vdW": -1.07, "spread": "0.14 eV (13%)"}, "vibrations": "calculated", "desorption": {"log10_prefactor_per_second_at_250_C": 17.6, "log10_rate_constant_per_second": {"r²SCAN+rVV10": [6.0, 8.3, 9.8], "rev-vdW-DF2": [7.6, 9.6, 10.8], "optB88-vdW": [5.9, 8.2, 9.7], "spread": [1.7, 1.4, 1.1]}}}, "fastest_reaction_by_r²SCAN+rVV10_at_250_C": {"equation": "BuSH → SBu* + H*, by S–H scission, with the H going to the face's N", "doubts": ["Some of these results are doubtful; see the notes after them."], "sort": "scission of its S–H bond at the face's N", "lengths_at_its_top_Å": {"S–H, parting": 1.55, "H–N, forming": 1.45}, "bader_charge_of_the_gas's_atoms_at_its_end_e": -0.27, "vibrations": "calculated and estimated", "log10_prefactor_per_second_at_250_C": 13.4, "notes_on_the_results": {"doubts": ["By r²SCAN+rVV10 at 250 °C its H could return within a second, so its rate holds only if that H is carried off."]}}, "other_reactions": [{"equation": "BuSH → SBu* + H*, by S–H scission, on the face's metal atoms"}, {"equation": "BuSH → SH* + C₄H₉*"}]}, "SiO₂": {"cell": "1.45 nm², 101 atoms before the gas, 1×1 k-points and 540 eV", "whole_molecule": {"shortest_distances_Å": {"its S to the face's H": 2.17}, "bader_charge_of_the_bound_molecule_e": 0.09, "binding_energy_eV": {"r²SCAN+rVV10": -0.94, "rev-vdW-DF2": -0.9, "optB88-vdW": -1.14, "HSE06-D3(BJ)": -1.03, "ωB97M-V": -0.94, "spread": "0.24 eV (26%)"}, "vibrations": "calculated", "desorption": {"log10_prefactor_per_second_at_250_C": 17.4, "log10_rate_constant_per_second": {"r²SCAN+rVV10": [7.6, 9.5, 10.8], "rev-vdW-DF2": [8.1, 9.9, 11.1], "optB88-vdW": [5.2, 7.5, 9.1], "HSE06-D3(BJ)": [6.5, 8.6, 10.0], "ωB97M-V": [7.6, 9.5, 10.8], "spread": [2.9, 2.4, 2.0]}}}, "fastest_reaction_by_r²SCAN+rVV10_at_250_C": {"equation": "OH* + BuSH → SBu* + H₂O", "sort": "condensation of its S–H with the face's O–H group", "lengths_at_its_top_Å": {"S–H, parting": 1.68, "Si–O, parting": 1.74, "H–O, forming": 1.16, "Si–S, forming": 2.47}, "desorption_barrier_of_the_by_product_eV": {"r²SCAN+rVV10": 0.2, "rev-vdW-DF2": 0.06, "optB88-vdW": 0.13, "HSE06-D3(BJ)": 0.06, "ωB97M-V": 0.17, "spread": "0.14 eV (70%)"}, "vibrations": "calculated", "log10_prefactor_per_second_at_250_C": 11.9}, "other_reactions": [{"equation": "BuSH → SBu* + H*, by S–H scission, opening one of the face's Si–O bonds", "notes_on_the_results": {"doubts": ["At 250 °C its product mostly falls back.", "A path with a saddle 0.12 eV lower was passed over, for its poorer product or its other stages."]}}]}}, "inhibitor_layers": {"TiN(100)": {"form": "a layer of C₄H₉S from BuSH, held by S–Ti bonds (BuSH → C₄H₉S* + ½ H₂)", "doubts": ["Some of these results are doubtful; see the notes after them."], "molecules_in_the_cell": 10, "molecules_per_nm2": 5.6, "height_Å": 7.6, "bonds_to_the_face": {"S–Ti": {"for_each_molecule": 1.8, "mean_Å": 2.59}}, "share_of_the_face_hidden_from_above": 1.0, "widest_opening_from_above_Å": 0.1, "widest_opening_with_one_missing_Å": 0.3, "energy_of_adding_the_first_eV": {"r²SCAN+rVV10": -1.57, "rev-vdW-DF2": -1.33, "optB88-vdW": -1.49, "spread": "0.24 eV (15%)"}, "loss_by_heat": {"equation": "C₄H₉S* → C₄H₉* + S*", "doubts": ["Like thiolates on this face pass their alkyl to a neighbour's S, over far lower tops. No such path was calculated here, so the layer may go sooner than this.", "Some of these results are doubtful; see the notes after them."], "reaction_energy_eV": {"r²SCAN+rVV10": 2.25, "rev-vdW-DF2": 2.47, "optB88-vdW": 2.38, "spread": "0.22 eV (10%)"}, "vibrations": "calculated and estimated", "notes_on_the_results": {"doubts": ["By r²SCAN+rVV10 at 250 °C its product mostly falls back, so its rate of crossing is an upper limit on its decomposing by this path.", "A stretch of its way has no located saddle, and a higher one may lie there.", "In C₄H₉S* → C₄H₉* + S* nothing was followed to the gas. Its products lie where the path ended, which may be far above their lowest places. So the molecule may decompose nearly as fast as it crosses that top.", "The layer is crowded, in that its weakest molecule gains up to 0.6 eV less than a lone one in r²SCAN+rVV10. Any one molecule's loss can relieve that, so a fast loss may only thin the layer."]}}, "loss_by_H₂": {"equation": "C₄H₉S* + H₂ → BuSH + H* (one of its paths)", "doubts": ["Some of these results are doubtful; see the notes after them."], "vibrations": "calculated", "notes_on_the_results": {"doubts": ["A stretch of its way has no located saddle, and a higher one may lie there.", "This is of H₂'s binding. No bound state of the whole molecule was found.", "The layer is crowded, in that its weakest molecule gains up to 0.6 eV less than a lone one in r²SCAN+rVV10. Any one molecule's loss can relieve that, so a fast loss may only thin the layer."]}}, "notes_on_the_results": {"doubts": ["The program warned of the cell with 8 molecules (density in vacuum).", "The program warned of the cell with 10 molecules (density in vacuum).", "The program warned of the cell with 11 molecules (density in vacuum)."]}}, "SiO₂": {"form": "a layer of C₄H₉S from BuSH, held by S–Si bonds, in place of some of the face's OH (BuSH + OH* → C₄H₉S* + H₂O)", "molecules_in_the_cell": 5, "molecules_per_nm2": 3.4, "height_Å": 3.5, "bonds_to_the_face": {"S–Si": {"for_each_molecule": 1.0, "mean_Å": 2.11}}, "share_of_the_face_hidden_from_above": 0.94, "widest_opening_from_above_Å": 1.6, "widest_opening_with_one_missing_Å": 2.4, "face's_protons_left_in_the_cell": {"O–H": 1}, "energy_of_adding_the_first_eV": {"r²SCAN+rVV10": 0.24, "rev-vdW-DF2": 0.19, "optB88-vdW": 0.06, "HSE06-D3(BJ)": 0.06, "ωB97M-V": 0.2, "spread": "0.18 eV (75%)"}, "notes_on_the_results": {"doubts": ["By r²SCAN+rVV10 this form wouldn't be taken up in 100 s at 100 Pa and then stay for a second, between 100 and 300 °C, so the layer may not form.", "At 200 °C, with the inhibitor at 100 Pa and what it gives off at 0.1 Pa, this layer's free energy is about 1.7 eV a cell above that of the clean face, by r²SCAN+rVV10 and a lone molecule's thermal terms. So it would fill only with more of the inhibitor, or less of that gas."]}}}, "precursor_on_a_full_layer": {"TiN(100)": {"cell": "1.78 nm², with 300 atoms in the slab and its layer, 2×2 k-points and a cutoff of 510 eV", "not_searched": ["The clean face's reaction Ru(PhEt)(Et-chd) → Ru(Et-chd)* + PhEt* wasn't searched here."], "whole_molecule": {"shortest_distances_Å": {"its H to an inhibitor's H": 2.25}, "height_of_its_Ru_above_the_undisturbed_layer's_highest_heavy_atom_Å": 4.5, "bader_charge_of_the_bound_molecule_e": 0.01, "binding_energy_eV": {"r²SCAN+rVV10": -0.52, "rev-vdW-DF2": -0.47, "optB88-vdW": -0.72, "spread": "0.25 eV (48%)"}, "vibrations": "estimated", "desorption": {"log10_rate_constant_per_second": {"r²SCAN+rVV10": ["at once", "at once", "at once"], "rev-vdW-DF2": ["at once", "at once", "at once"], "optB88-vdW": [11.8, "at once", "at once"]}}}, "notes_on_the_results": {"doubts": ["The search met a form of the layer that lies 0.61 eV below the one that it was given, and its energies count from that."]}}, "SiO₂": "It wasn't calculated, since this layer isn't shown to stay at any of these temperatures, by any of the methods."}, "precursor_on_a_layer_with_one_molecule_missing": {"TiN(100)": {"cell": "1.78 nm², with 286 atoms in the slab and its layer, 2×2 k-points and a cutoff of 510 eV", "not_searched": ["The clean face's reaction Ru(PhEt)(Et-chd) → Ru(Et-chd)* + PhEt* wasn't searched here."], "whole_molecule": {"shortest_distances_Å": {"its C to an inhibitor's H": 2.54}, "height_of_its_Ru_above_the_undisturbed_layer's_highest_heavy_atom_Å": 3.1, "bader_charge_of_the_bound_molecule_e": 0.02, "binding_energy_eV": {"r²SCAN+rVV10": -0.63, "rev-vdW-DF2": -0.57, "optB88-vdW": -0.89, "spread": "0.32 eV (51%)"}, "vibrations": "estimated", "desorption": {"log10_rate_constant_per_second": {"r²SCAN+rVV10": [12.9, "at once", "at once"], "rev-vdW-DF2": ["at once", "at once", "at once"], "optB88-vdW": [9.8, 11.6, 12.8]}}}, "notes_on_the_results": {"doubts": ["The search met a form of the layer that lies 0.19 eV below the one that it was given, and its energies count from that."]}}, "SiO₂": "It wasn't calculated, since this layer isn't shown to stay at any of these temperatures, by any of the methods."}, "comparison": {"about": "These are calculated steps on ideal slabs, and no forecast of whether or where a film grows, even where the methods agree. A rule that we built on such steps called 22 of 50 published cases of selective deposition rightly (44%), where always saying “no selectivity” gets 25. What follows comes from the same states as the rates above. The precursor's uptake is how often an empty site gains it for at least a second. Where the bound molecule stays that long, every collision is assumed to count, less any that a calculated saddle before that state turns back. Otherwise it's the collisions times the chance of its likeliest reaction that leaves its central atom there. It has a range where a product can fall back or carry that atom off, or where the whole molecule, if it ignored its neighbours, would fill most sites but leaves within a second, as the further step that uses that state up takes a second or no time. Where r²SCAN+rVV10 has a by-product leave within that second, its calculated exit is the further step, and gives no range. By our own criterion the inhibitor stays where a lone molecule takes the layer's form within 100 s at 100 Pa, and then can't return to the gas within a second. A form that loses an H to a metal, or an acidic one to a bare metallic nitride's N or a metal's adsorbed O (whose hop to the metal is assumed), stays instead unless it's over 0.2 eV uphill in free energy, with that H adsorbed or gone as H₂ at 0.1 Pa, and always where we lack the H's energy. The layer is then taken to be complete, unless heat removes one of its molecules, or takes one over the top of a scission on a metal (other than a β hydrogen's), within a second, which may only thin it, and the precursor then has no rate. Nor has it where a form that wouldn't last crosses such a top, or loses one of two fragments other than H, sooner than it returns to the gas. Otherwise, where no form stays the surface is taken to be clean, though a few molecules may still break there, and where only another form does, whose layer wasn't calculated, the precursor has no rate. A layer is full by our own cut-off on what a further molecule gains, and a missing molecule's site is as it was before the inhibitor came. Further bonds, cross-links and reactions of a molecule's leftover ligands are left out, and only a few sorts of loss were searched. A form that has given off a by-product is assumed not to return, though on a hydroxylated oxide it might, by taking a neighbouring OH's proton.", "the_inhibitor's_fate": {"TiN(100)": {"note": "These leave out a possible way of decomposing, which wasn't searched.", "r²SCAN+rVV10": ["stays", "stays", "stays"], "rev-vdW-DF2": ["stays", "stays", "stays"], "optB88-vdW": ["stays", "stays", "stays"]}, "SiO₂": {"r²SCAN+rVV10": ["reacts too slowly to stay", "reacts too slowly to stay", "reacts too slowly to stay"], "rev-vdW-DF2": ["reacts too slowly to stay", "reacts too slowly to stay", "reacts too slowly to stay"], "optB88-vdW": ["reacts too slowly to stay", "reacts too slowly to stay", "reacts too slowly to stay"], "HSE06-D3(BJ)": ["reacts too slowly to stay", "reacts too slowly to stay", "reacts too slowly to stay"], "ωB97M-V": ["reacts too slowly to stay", "reacts too slowly to stay", "reacts too slowly to stay"]}}, "log10_of_the_precursor's_uptake_on_TiN(100)_over_that_on_SiO₂": {"without the inhibitor": {"r²SCAN+rVV10": ["-7.2 to -2.9", "-6.6 to 0.6", "-5.7 to 1.9"], "rev-vdW-DF2": ["-10.2 to -4.1", "-8.2 to -0.4", "-6.7 to 0.4"], "optB88-vdW": ["-4.9 to 0.9", "-5.7 to -1.1", "-5.6 to 0.3"], "spread": [2.5, 1.6]}}, "at_250_C": {"the inhibitor": "By r²SCAN+rVV10, on TiN(100) the inhibitor stays, and on SiO₂ it reacts too slowly to stay. On TiN(100) the layer's form lasts only if the H that it loses is carried off. On TiN(100) the layer may decompose far sooner than calculated, by a scission that wasn't searched.", "without the inhibitor": "By r²SCAN+rVV10, on TiN(100) the precursor is taken up by reacting (Ru(PhEt)(Et-chd) → Ru(PhEt)* + Et-chd*), at about 10^-3 s⁻¹. On TiN(100) that reaction may have an easier way than the one that is given, so the rate may be too low. On TiN(100) a reaction whose path wasn't found could be faster. On SiO₂ the precursor is taken up by reacting (O–H* + Ru(PhEt)(Et-chd) → O–Ru(PhEt)(Et-chd·H)*), at very roughly 10^-3 s⁻¹, or at very roughly 10^4 s⁻¹ if that product, which can fall back, is used up at once. On SiO₂ the top is approximate, so the rate is rough. On SiO₂ part of that reaction's way has no calculated top, so the rate may be too high. On SiO₂ that reaction may have an easier way than the one that is given, so the rate may be too low. Its calculated uptake is left undecided between the two by r²SCAN+rVV10 and rev-vdW-DF2, but at least tenfold faster on SiO₂ by optB88-vdW."}}, "run_times": {"about": "Measured hours of all the calculations that this pair draws on, most of which other records share. A card is a GPU.", "programs": ["dft", "dft", "PET-MAD-S 1.6.0", "simple-dftd3 1.7"], "r²SCAN+rVV10": {"core_hours": 2561.34, "card_hours": 2.01}, "rev-vdW-DF2": {"core_hours": 198.53}, "optB88-vdW": {"core_hours": 226.89}, "HSE06-D3(BJ)": {"core_hours": 0.15, "card_hours": 0.22}, "ωB97M-V": {"core_hours": 0.53, "card_hours": 0.52}, "searches, and other runs": {"core_hours": 1099.99, "card_hours": 0.31}}}